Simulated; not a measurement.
{"series": "Al(CH3CH(CH3)O)(N(CH3)2)2*, on the clean faces of conductors", "what_changes": "the face", "about": "These values are gathered from the members' own records, and the series may have further members that aren't given here. A pair of members is compared in the methods that have both. The methods disagree on it if two put it in opposite orders, each by more than any stated margin, and it's otherwise too close to tell if one is within that margin. Signs are counted likewise. A percentage is null where the mean size is within the margin. Agreement between methods doesn't show that they're right.", "quantities": [{"quantity": "the energy of Al(CH3CH(CH3)O)(N(CH3)2)2(g) → Al(CH3CH(CH3)O)(N(CH3)2)2*, in eV", "methods_and_checks": ["Plane-wave PAW DFT. rev-vdW-DF2 made the structures and vibrations, from starts that learned potentials proposed, and r²SCAN+rVV10, optB88-vdW and RPBE are single points on those structures. optB88-vdW is close kin to rev-vdW-DF2, so their agreement shows little, and RPBE has no dispersion, so it binds large fragments too weakly. A star marks what is adsorbed. Each fragment is alone in its cell on a clean face, where a film that grows is crowded and rough. Energies are electronic, with no zero-point energy unless they say so. Against 9 binding energies of H, O and small molecules on Ru, Rh and Ir, derived from measurements, the mean absolute error was 0.33 eV (29% of the mean size) in rev-vdW-DF2, 0.49 (43%) in r²SCAN+rVV10, 0.33 (29%) in optB88-vdW and 0.29 (25%) in RPBE. In rev-vdW-DF2, all of them were too strong. RPBE's error is mostly that of NH₃ and two alkanes, which it binds too weakly or not at all. In rev-vdW-DF2, 7 differences between them of over 0.2 eV (0.61 on average) were 25% off, and 100% had the right sign. So rev-vdW-DF2 missed our pass mark (0.2 eV and 25%, with differences under 50% off and 85% right in sign). Trends between faces are barely tested. No measured case had a halogen, a precursor or a large ligand, or was on Mo or a compound. In all 26 whole reactions that were checked against tabulated enthalpies (of metal halides, carbonyls and RuO₄), all four methods put the way from the gaseous precursor to the film too far uphill, by a mean 1.6 to 1.9 eV a molecule (47% to 57% of the mean size). Their spread doesn't show this error, and how it's shared among the steps is unknown."], "members": [{"member": "Al₃Ti(110)", "rev-vdW-DF2": -3.02, "r²SCAN+rVV10": -3.23, "optB88-vdW": -3.07, "RPBE": -1.1}, {"member": "γ-TiAl(110)", "rev-vdW-DF2": -3.11, "r²SCAN+rVV10": -3.36, "optB88-vdW": -3.18, "RPBE": -1.28}], "agreement": {"margin": 0.05, "all methods but RPBE": {"on_each_member's_sign": {"agree": 2, "disagree": 0}, "on_each_pair's_order": {"agree": 1, "disagree": 0}}, "all methods": {"on_each_member's_sign": {"agree": 2, "disagree": 0}, "on_each_pair's_order": {"agree": 1, "disagree": 0}}, "r²SCAN+rVV10 against rev-vdW-DF2": {"on_each_member's_sign": {"agree": 2, "disagree": 0}, "on_each_pair's_order": {"agree": 1, "disagree": 0}, "mean_difference": -0.23, "mean_absolute_difference_as_percent_of_the_mean_size": 7.5, "mean_absolute_difference_in_changes_between_members_as_percent_of_their_mean_size": 44.4}, "optB88-vdW against rev-vdW-DF2": {"on_each_member's_sign": {"agree": 2, "disagree": 0}, "on_each_pair's_order": {"agree": 1, "disagree": 0}, "mean_difference": -0.06, "mean_absolute_difference_as_percent_of_the_mean_size": 2.0, "mean_absolute_difference_in_changes_between_members_as_percent_of_their_mean_size": 22.2}, "RPBE against rev-vdW-DF2": {"on_each_member's_sign": {"agree": 2, "disagree": 0}, "on_each_pair's_order": {"agree": 1, "disagree": 0}, "mean_difference": 1.88, "mean_absolute_difference_as_percent_of_the_mean_size": 61.2, "mean_absolute_difference_in_changes_between_members_as_percent_of_their_mean_size": 100.0}}}]}